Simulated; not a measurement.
{"formula": "FeTiTaO6", "space_group": "P4_2nm", "property": "piezoelectric response", "method": {"name": "r²SCAN+U (U = 2.5 eV on Fe and 1.4 eV on Ti), from the Berry phases and stresses of strained cells, the Born charges and the vibrations at Γ, at 0 K, with those charges from Berry phases, and with the electronic permittivity in HSE06, in its magnetic order and averaged over that order's domains", "program": "dft", "known_error": "In our tests of r²SCAN on three crystals like wurtzite, d₃₃ was 2 to 20% from the measured one, and a soft crystal's coefficients, or those whose electrons' and atoms' parts largely cancel, can be much further off; none of those tests was on a magnet."}, "notes": ["Perturbation theory here doesn't take r²SCAN with spin, so the electronic permittivity, on which k² and g rest in part, is HSE06's. In our tests HSE06's electronic permittivity was 5% below the measured one in MnO, and 7 to 25% below PBEsol+U's in four oxides.", "The coefficients are the independent ones of one structural domain, in Voigt's notation, with x along a and y in the plane of a and b. e is for a held strain, and d for a free crystal. Both change sign in the inverted crystal.", "The values leave out spin–orbit coupling.", "The remaining notes are on the crystal's structure and ground state.", "In our tests on oxides, the gap in r²SCAN with a U missed measured ones by 0.5 eV on average, and was about as often too wide as too narrow.", "r²SCAN+U can choose the wrong magnetic order, or give one to a crystal that really has none."], "caution": "Some of these results are doubtful; see the notes after them.", "values": {"largest_longitudinal_e_C_per_m2": 0.48, "largest_longitudinal_d_pC_per_N": 1.7, "largest_shear_d_pC_per_N": 3.8, "size_of_hydrostatic_d_pC_per_N": 1.3, "largest_longitudinal_g_mV_m_per_N": 3.4, "largest_thickness_coupling_k2_percent": 0.1, "largest_shear_thickness_coupling_k2_percent": 0.3, "largest_clamped_film_e31f_C_per_m2": 0.48, "largest_harvesting_figure_GPa": 0.45, "e_C_per_m2": {"e15": 0.43, "e31": 0.33, "e33": 0.09}, "d_pC_per_N": {"d15": 3.8, "d31": 0.8, "d33": -0.4}, "elastic_constants_GPa": {"C11": 289, "C12": 194, "C13": 161, "C33": 467, "C44": 113, "C66": 213}}, "structure": {"cell": {"a": 4.654, "c": 9.057}, "sites": [["Fe", "2a", 0, 0, 0], ["Ti", "2a", 0, 0, 0.3319], ["Ta", "2a", 0, 0, 0.6661], ["O", "4c", 0.1928, 0.1928, 0.4977], ["O", "4c", 0.1971, 0.1971, 0.1698], ["O", "4c", 0.2004, 0.2004, 0.8282]], "relaxed_in": "r²SCAN+U (U = 2.5 eV on Fe and 1.4 eV on Ti)", "starting_structure": "a calculated one from the Materials Project"}, "ground_state": {"method": "r²SCAN+U", "program": "dft", "energy_above_hull_meV_per_atom": 14, "magnetic_order": "antiferromagnetic"}, "notes_on_the_results": {"notes": ["The longitudinal e is largest in size along any direction 53° from c, at +0.48 C/m². Of that, −0.01 comes from the electrons with the atoms held, and +0.49 from the atoms' shifts, to which the vibration at 189 cm⁻¹ (71% O and 27% Ta, by kinetic energy) gives +0.32.", "A plate's most nearly longitudinal thickness vibration has a coupling k² of up to 0.1%, with the plate's normal along (x, y, z) = (0.86, 0.00, 0.51). Along it, the static permittivity with the cell held is 56.6, and the stiffness against stretching is 339 GPa. A shear thickness vibration's k² is up to 0.3%, with the normal along any direction normal to c. Its motion is along (x, y, z) = (0.00, 0.00, 1.00) if the normal lies along x, with an e of 0.43 C/m² in size and a stiffness at zero field of 113 GPa. The static permittivity along that normal is 55.6.", "In a film that its substrate holds in the plane, the transverse coefficient e₃₁,f, which is the charge on its faces for a stretch in the plane, is up to 0.48 C/m² in size, with the film's normal along (x, y, z) = (0.88, 0.00, 0.47). With that normal, e₃₁,f is −0.48 C/m² for a stretch along (x, y, z) = (−0.47, 0.00, 0.88), against −0.06 for one across that. Of the −0.48, +0.02 comes from the electrons with the atoms held, and −0.50 from the atoms' shifts, to which the vibration at 189 cm⁻¹ (71% O and 27% Ta, by kinetic energy) gives −0.47. The harvesting figure e₃₁,f²/ε is up to 0.45 GPa, with the normal along (x, y, z) = (0.88, 0.00, 0.47), where the film's relative permittivity is 56.6.", "In size, the largest longitudinal d is 1.7 pC/N, along any direction 56° from c. The largest voltage coefficient g of a plate with electrodes on its faces, which is d over the free crystal's permittivity, both along its normal, is 3.4 mV m/N, along any direction 57° from c. The largest shear coefficient of any cut is 3.8 pC/N in size, with the field along any direction normal to c, and the shear in a plane that contains the field. The hydrostatic coefficient, which is the polarisation that an equal pressure on all sides gives, is 1.3 pC/N in size. For a field along the polar axis, in whichever sense gives the larger result, the least of the three principal strain coefficients is −0.4 pC/N. That is no further from zero than its error of 0.8 pC/N, so its sign isn't settled.", "For comparison, the crystal was relaxed again and calculated wholly in PBEsol, with a U of 3.5 eV on Fe. Its volume there is 0.6% smaller. Its gap on the k-mesh is then 1.85 eV. That gives a largest longitudinal e of 0.57 C/m² and d of 2.2 pC/N. That relaxation, and any run in PBEsol with phonons or Berry phases, count in this record's times, but not in its values."]}, "run_times": {"this_property": ["r²SCAN+U finite-difference Γ-point phonons with their ground state (36 atoms, 54 k-points, spin-polarised): 61 min on 16 vCPUs (Intel Xeon).", "r²SCAN+U single point with Berry-phase polarisation, 64 runs (36 atoms, spin-polarised): from 18 s (54 k-points) to 2.5 min (112 k-points) on 16 vCPUs, summing to 87 min.", "HSE06 single point (36 atoms, 12 k-points, spin-polarised): 52 s on 16 vCPUs (AMD EPYC).", "HSE06 DFPT permittivity and Born charges with their ground state (36 atoms, 12 k-points, further k-points of its own for the field's response, spin-polarised): 9.7 min on 32 vCPUs (Intel Xeon).", "PBEsol+U single point, 2 runs (36 atoms, spin-polarised): 58 s (24 k-points) and 2.8 min (96 k-points) on 4 vCPUs (Intel Xeon).", "PBEsol+U relaxation (36 atoms, 24 k-points, spin-polarised, 5 steps): 62 s on 4 vCPUs (Intel Xeon Platinum 8375C).", "PBEsol+U single point with band energies, 3 runs (36 atoms, 96 k-points, spin-polarised): from 68 s (bands at 15 k-points) to 5.9 min (bands at 66 k-points) on 4 vCPUs, summing to 8.5 min.", "PBEsol+U DFPT Γ-point phonons, permittivity and Born charges with their ground state (36 atoms, 54 k-points, further k-points of its own for the field's response, spin-polarised): 9.0 min on 16 vCPUs (Intel Xeon).", "PBEsol+U single point with Berry-phase polarisation, 9 runs (36 atoms, 112 k-points, spin-polarised): 18 to 53 s each on 16 vCPUs, summing to 5.1 min.", "Together these used 49 vCPU-hours."]}}